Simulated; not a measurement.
{"formula": "Ba4MgZn", "space_group": "P4/mmm", "property": "electric field gradients and quadrupole couplings", "method": {"name": "r²SCAN", "program": "dft", "known_error": "These runs use the DFT code's usual PAW data, as the ground state did."}, "notes": ["The gradients are for atoms at rest. Vzz is the tensor's principal value of largest size. A coupling is the size of eQVzz/h, for the isotope's tabulated quadrupole moment Q (Stone, IAEA, INDC(NDS)-0833, 2021). A site's number counts its element's sites in the structure's order.", "The gradients are those of the magnetic state, whose order, uneven filling of the orbitals or slight distortion can give a site a gradient or an asymmetry that the structure's symmetry forbids. Where it makes a site's atoms differ, the largest is given. An NQR line leaves out the hyperfine field of that order, which would split it."], "caution": "Some of these results are doubtful; see the notes after them.", "structure": {"cell": {"a": 4.233, "c": 15.773}, "sites": [["Ba", "2g", 0, 0, 0.3799], ["Ba", "2h", 0.5, 0.5, 0.1409], ["Mg", "1a", 0, 0, 0], ["Zn", "1d", 0.5, 0.5, 0.5]], "relaxed_in": "r²SCAN", "starting_structure": "a calculated one from the Open Quantum Materials Database"}, "values": {"sites": {"Ba1": {"Vzz_1e21_V_per_m2": 1.58, "asymmetry": 0.0, "isotope": "137Ba", "quadrupole_coupling_size_MHz": 9.04, "highest_NQR_line_MHz": 4.52}, "Ba2": {"Vzz_1e21_V_per_m2": -2.82, "asymmetry": 0.0, "isotope": "137Ba", "quadrupole_coupling_size_MHz": 16.1, "highest_NQR_line_MHz": 8.06}, "Mg": {"Vzz_1e21_V_per_m2": 0.15, "asymmetry": 0.0, "isotope": "25Mg", "quadrupole_coupling_size_MHz": 0.705, "highest_NQR_line_MHz": 0.211}, "Zn": {"Vzz_1e21_V_per_m2": 1.21, "asymmetry": 0.0, "Vzz_axis": "along c", "isotope": "67Zn", "quadrupole_coupling_size_MHz": 3.56, "highest_NQR_line_MHz": 1.07}}}, "ground_state": {"method": "r²SCAN", "program": "dft", "energy_above_hull_meV_per_atom": null, "magnetic_order": "ferrimagnetic"}, "notes_on_the_results": {"notes": ["At Ba1, Ba2 and Mg, a coarser mesh of k-points may change the gradient by up to a quarter, or by 0.04 × 10²¹ V/m² where it is small.", "The remaining notes are on the crystal's structure and ground state.", "DFT often gives a metal weak moments that the real one lacks, so this one's may not be real.", "We don't give the energy above the hull, which is in doubt."]}, "run_times": {"this_property": ["r²SCAN single point with electric field gradients (6 atoms, 1,452 k-points, spin-polarised): 3.1 min on 4 vCPUs (Intel Xeon).", "r²SCAN single point with electric field gradients on a coarser k-mesh as a check (6 atoms, 676 k-points, spin-polarised): 7.3 min on 4 vCPUs (Intel Xeon).", "Together these used 42 vCPU-minutes."]}}